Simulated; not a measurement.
{"formula": "DyWO4Br", "space_group": "P-1", "property": "orbital make-up of the electronic states", "method": {"name": "r²SCAN, with Löwdin's projections of the states", "program": "our DFT code", "known_error": "In our tests on 61 crystals, our DFT code and VASP agreed within 0.05 eV on a centre and 1 point on a share nine times in ten, but another choice of orbitals often changes a share by 10 to 60% of itself, and typically moves a centre by 0.1 eV, or by 0.3 for an early metal's d and 0.7 for a metal's p."}, "notes": ["Our DFT code projects the states on free atoms' orbitals, made orthogonal by Löwdin's method, and our own script averages over energy, so counts and shares are approximate.", "A shell's centre is the mean energy of the middle 80% of its filled states, over all its element's atoms, and its marks are the means around their 10% and 90% points. Its count includes its share of the bonds, so a formally empty shell has one too.", "What a shell has below the lowest energy that is counted, as in the 2s bands of N, O and F, is left out, so its count can be short.", "Energies are from the valence-band top, and states are counted down to −12 eV. A shell may have gaps between its marks, so its centre is a mean and needn't be a level. Weight in a distant band can pull a mark far out, and the centre too.", "The shares of the highest filled and the lowest empty state are means over any states that are degenerate with them. Those within 0.3 eV can differ, since a flatter band nearby can outweigh that state.", "The rest of the states lies in shells that aren't named, such as most elements' outer s, or in no orbital, as between the atoms. Most metals' empty p shells aren't projected on, so their neighbours' counts and shares take in part of that weight.", "The d shell of Dy is wide enough to take in part of the neighbours' states, so its weight in the filled states can be too high.", "These states are calculated without spin–orbit coupling, which would split Br 4p and W 5d.", "The remaining notes are on the crystal's structure and ground state.", "Dy is calculated as trivalent, with its 4f electrons held in the core, so their moment and levels are left out. Its PAW file is pslibrary's, regenerated with an added f projector that was set by agreement with VASP.", "The gap in r²SCAN is usually too narrow, but the 4f levels that are left out, above all Pr's and Tb's, can really lie inside a wide gap, and make the real one narrower still.", "The ground state's values with spin–orbit coupling are our DFT code's without it, plus the changes that VASP finds in r²SCAN, since our DFT code can't add it with our PAW files that hold 4f electrons in the core."], "structure": {"cell": {"a": 6.946, "b": 7.236, "c": 10.87, "alpha": 102.79, "beta": 108.23, "gamma": 94.82}, "sites": [["Dy", "2i", 0.1227, 0.3372, 0.2346], ["Dy", "2i", 0.1653, 0.1045, 0.732], ["W", "2i", 0.2251, 0.8165, 0.1328], ["W", "2i", 0.2679, 0.5865, 0.6253], ["O", "2i", 0.0925, 0.0095, 0.1836], ["O", "2i", 0.1453, 0.6311, 0.198], ["O", "2i", 0.157, 0.7806, 0.7025], ["O", "2i", 0.1539, 0.7364, 0.9571], ["O", "2i", 0.1612, 0.5031, 0.4474], ["O", "2i", 0.2285, 0.3964, 0.697], ["O", "2i", 0.4657, 0.3471, 0.3334], ["O", "2i", 0.5062, 0.1124, 0.796], ["Br", "2i", 0.2367, 0.9911, 0.4787], ["Br", "2i", 0.3136, 0.2796, 0.0181]], "relaxed_in": "r²SCAN", "starting_structure": "a calculated one from the Materials Project"}, "values": {"filled_shells": {"Dy 5d": {"electrons_per_atom": 1.2, "centre_eV": -3.91, "lower_mark_eV": -5.8, "upper_mark_eV": -1.5}, "W 5d": {"electrons_per_atom": 3.1, "centre_eV": -5.26, "lower_mark_eV": -6.0, "upper_mark_eV": -4.2}, "O 2p": {"electrons_per_atom": 4.8, "centre_eV": -3.75, "lower_mark_eV": -5.7, "upper_mark_eV": -2.0}, "Br 4p": {"electrons_per_atom": 5.5, "centre_eV": -1.29, "lower_mark_eV": -2.9, "upper_mark_eV": -0.7}}, "shares_within_0.3_eV_of_the_valence_band_top_percent": {"Br 4p": 93, "Dy 5d": 4, "O 2p": 2, "the rest": 1}, "shares_within_0.3_eV_of_the_conduction_band_bottom_percent": {"W 5d": 53, "Dy 5d": 22, "O 2p": 21, "Br 4p": 1, "the rest": 4}, "shares_of_the_highest_filled_state_percent": {"Br 4p": 93, "Dy 5d": 4, "O 2p": 2, "the rest": 1}, "shares_of_the_lowest_empty_state_percent": {"W 5d": 52, "Dy 5d": 26, "O 2p": 17, "Br 4p": 1, "the rest": 3}}, "ground_state": {"method": "r²SCAN", "program": "our DFT code", "energy_above_hull_meV_per_atom": 0, "magnetic_order_without_4f_moments": "none"}, "run_times": {"this_property": ["Our DFT code, r²SCAN single point with density of states (28 atoms, 48 k-points, 432-point k-mesh for the density of states): 1.8 min on 16 vCPUs (AMD EPYC)."]}}